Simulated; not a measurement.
{"formula": "Ca2AgWO6", "space_group": "P2_1/c", "property": "band gap and magnetic moments under pressure", "method": {"name": "r²SCAN, from cells of slightly less and more volume with the shape and atoms relaxed, at 0 K", "program": "dft", "known_error": "In our tests of r²SCAN on nine mostly stiff crystals without moments, the gap's dE/d ln V was on average 1.0 eV from the measured one and its dE/dP 7 meV per GPa, though a soft crystal's error per GPa can be many times that, and those tests say nothing of a magnet's slopes."}, "notes": ["The slopes leave out spin–orbit coupling, which can change them.", "The remaining notes are on the crystal's structure and ground state.", "r²SCAN can choose the wrong magnetic order, or give one to a crystal that really has none."], "caution": "Some of these results are doubtful; see the notes after them.", "values": {"gap_slope_with_pressure_meV_per_GPa": 0.5, "gap_slope_with_log_volume_eV": -0.06, "least_direct_gap_slope_with_log_volume_eV": 0.19, "log_moment_slope_with_log_volume": 0.21, "hydrostatic_bulk_modulus_GPa": 127}, "structure": {"cell": {"a": 5.573, "b": 5.919, "c": 9.352, "beta": 125.61}, "sites": [["Ag", "2a", 0, 0, 0], ["Ca", "4e", 0.2324, 0.0663, 0.7465], ["W", "2d", 0.5, 0, 0.5], ["O", "4e", 0.1633, 0.1629, 0.4503], ["O", "4e", 0.2802, 0.7258, 0.4327], ["O", "4e", 0.3761, 0.0532, 0.2604]], "relaxed_in": "r²SCAN", "starting_structure": "a calculated one from the Materials Project"}, "ground_state": {"method": "r²SCAN", "program": "dft", "energy_above_hull_meV_per_atom": 77, "band_gap_eV": 0.36, "band_gap_with_spin_orbit_eV": 0.34, "magnetic_order": "antiferromagnetic"}, "notes_on_the_results": {"notes": ["With 1% less and more volume (steps of 0.01 in ln V), and the shape and atoms relaxed, in the same magnetic order, the pressure changes by +1.30 and −1.24 GPa, which is a bulk modulus of 127 GPa. Each 1% of volume changes a by 0.43%, b by 0.27% and c by 0.41%, and the angles too.", "The r²SCAN gap changes by 0 meV when squeezed and by −1 meV when stretched, so dE/d ln V is −0.06 eV and dE/dP is 0.5 meV per GPa.", "The least direct gap changes by −2 meV when squeezed and by +2 meV when stretched, so its dE/d ln V is 0.19 eV and its dE/dP is −1.5 meV per GPa.", "The integral of the spin density's size, which is 0.09 μB per atom, changes by −0.22% when squeezed and by +0.21% when stretched, so d ln m/d ln V is 0.21.", "In this method a strain lowers the structure's energy, so it is mechanically unstable, and these results are for it with its symmetry kept.", "A slope of under 1 eV in the volume is within the method's error, so even its sign is unsure.", "The remaining notes are on the crystal's structure and ground state.", "Learned potentials relaxed some other structures of this formula and put them higher, and DFT didn't calculate them, so one may still be lower.", "Without a U, the gap in r²SCAN of a compound with moments on an open d shell can be several times too narrow."]}, "run_times": {"this_property": ["r²SCAN relaxation in a fixed cell, 7 runs (40 atoms, 80 k-points, spin-polarised): from 63 s (2 steps) to 3.1 min (5 steps) on 16 vCPUs (Intel Xeon), summing to 14 min.", "r²SCAN single point with band energies, 3 runs (40 atoms, 80 k-points, bands at 36 k-points, spin-polarised): 77 to 96 s each on 16 vCPUs (Intel Xeon), summing to 4.2 min.", "Together these used 5.0 vCPU-hours."]}}